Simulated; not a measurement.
{"formula": "PaV(PO4)2", "space_group": "P-3m1", "property": "relaxed structure and formation energy", "method": {"name": "r²SCAN+U (U = 1 eV on V)", "program": "dft", "known_error": "On oxides and halides with a U in our tests, it missed measured formation enthalpies by 0.03 eV per atom and volumes by 1% on average."}, "notes": ["A learned potential took the relaxation's first steps, and DFT finished it. No distortion of lower symmetry was looked for, except any that an order of spins or orbitals brings, so the crystal may be unstable against one.", "The values with spin–orbit coupling rest on a further run, with no atom moved and the spins started along c. All the others leave it out. With Pa to Cm we haven't tested the coupling's effect on the formation energy against measurement, and it can differ much between functionals and between programs.", "The hull is built from a list of measured and predicted phases of these elements, in the same method. Most of those were relaxed by a learned potential and then loosely by DFT, which in a few left the potential's cell as it was.", "The energies of the metals with a U, and of O₂, F₂ and Cl₂, each have a shift that is fitted to measured formation enthalpies.", "A label such as O1 counts that element's sites, in the structure's order.", "Our list of phases has no other structure of this formula, so none was compared.", "Few compounds of Pa have been made, so a missing competing phase is likelier than usual.", "A partly filled 5f shell has several states in r²SCAN, and a calculation can end in one that is up to 0.1 eV per atom above the lowest, with another gap and another ranking of the magnetic orders.", "The moments on protactinium are the spins alone, without the orbital moment, which opposes the spin and is usually as large or larger. The real moments on protactinium, and their order, may be quite different, or they may vanish.", "Protactinium has no stable isotope, so this crystal is radioactive.", "Its gap is called direct or indirect in the zone of the magnetic cell, which is twice as large as the crystal's primitive cell and folds its bands. r²SCAN puts the filled 5f levels of protactinium too high and the empty ones too low, so the real gap may be much wider than r²SCAN's, as it was by 1.5 to 2 eV in our tests of three dioxides.", "With spin–orbit coupling a gap in r²SCAN+U is usually too narrow, so it needn't be nearer the real one than the gap without.", "r²SCAN+U can choose the wrong magnetic order, or give one to a crystal that really has none."], "structure": {"cell": {"a": 5.121, "c": 6.733}, "sites": [["Pa", "1a", 0, 0, 0], ["V", "1b", 0, 0, 0.5], ["P", "2d", "1/3", "2/3", 0.2121], ["O", "2d", "1/3", "2/3", 0.985], ["O", "6i", 0.1691, 0.8309, 0.2825]], "relaxed_in": "r²SCAN+U (U = 1 eV on V)", "before_relaxation": {"source": "a calculated one from the Alexandria database", "space_group": "P-3m1", "cell": {"a": 5.17, "c": 6.818}, "sites": [["Pa", "1a", 0, 0, 0], ["V", "1b", 0, 0, 0.5], ["P", "2d", "1/3", "2/3", 0.2091], ["O", "2d", "1/3", "2/3", 0.9831], ["O", "6i", 0.1691, 0.8309, 0.279]]}}, "values": {"formation_energy_eV_per_atom": -2.836, "energy_above_hull_meV_per_atom": 58, "band_gap_eV": 0.67, "gap_is_direct": true, "least_direct_gap_eV": 0.67, "density_g_per_cm3": 5.13, "volume_Å3_per_atom": 12.74, "magnetic_order": "antiferromagnetic", "kind_of_order_is_decided_in_this_method": true, "net_moment_μB_per_formula_unit": 0.0, "formation_energy_with_spin_orbit_eV_per_atom": -2.83, "band_gap_with_spin_orbit_eV": 0.57, "dimensions_of_bonding": 3, "is_polar": false, "nearest_neighbours_Å": {"P–O": 1.53, "V–O": 2.1, "Pa–O": 2.42}, "neighbours": {"Pa": "12 O (6 at 2.42 and 6 at 2.96 Å)", "V": "6 O at 2.10 Å [VO₆ octahedron, angles 77 to 103°]", "P": "4 O at 1.53 Å", "O1": "1 P at 1.53 Å and 3 Pa at 2.96 Å", "O2": "1 P at 1.53 Å, 1 V at 2.10 Å (P–O–V 154°) and 1 Pa at 2.42 Å"}, "shortest_distances_of_other_pairs_Å": {"Pa–P": 3.28, "Pa–V": 3.37}, "lowest_mixture_of_other_formulas": [{"formula": "PaO(PO4)", "space_group": "C2/c", "share_of_atoms": 0.583, "formation_energy_eV_per_atom": -3.264, "structure_is_from": "Alexandria"}, {"formula": "V2O(PO4)", "space_group": "I4_1/amd", "share_of_atoms": 0.222, "formation_energy_eV_per_atom": -2.524, "structure_is_from": "the Materials Project"}, {"formula": "VPO4", "space_group": "Cmcm", "share_of_atoms": 0.167, "formation_energy_eV_per_atom": -2.574, "structure_is_from": "the Materials Project"}, {"formula": "P", "share_of_atoms": 0.028}], "energy_above_that_mixture_meV_per_atom": 58}, "notes_on_the_results": {"notes": ["Through its 12 O, Pa shares faces with 2 V, and edges with 6 Pa and 6 P. Through its 6 O, V shares faces with 2 Pa, and corners with 6 P. Through its 4 O, P shares edges with 3 Pa, and corners with 3 V.", "The formation energy is relative to tetragonal Pa, V's fitted energy, black P (measured enthalpies usually start from red P or else from white P, which lies higher) and O₂'s fitted energy.", "Occupations of the d shells' natural orbitals, out of 1 for each spin, with U = 1 eV on V: V, majority 0.99 × 2, 0.90, 0.13 × 2 and minority 0.12 × 2, 0.04, 0.03 × 2.", "Spin–orbit coupling changes the gap by at most a third, and on average narrows the direct gaps by under a third of the least one, so the bands are taken not to be inverted by it."]}, "run_times": {"relaxation_and_ground_state": ["The learned potential PET-OMat, first guess at the structure, which DFT may not use (12 atoms): 12 s on 4 vCPUs (AMD EPYC).", "r²SCAN+U single point, 6 runs: from 33 s (12 atoms, 144 k-points, light settings) to 88 s (12 atoms, 288 k-points, spin-polarised) on 4 vCPUs (Intel Xeon), summing to 4.9 min.", "r²SCAN+U single point, 4 runs (24 atoms, spin-polarised): from 10 s (72 k-points, light settings) to 33 s (144 k-points) on 16 vCPUs, summing to 74 s.", "r²SCAN+U relaxation (12 atoms, 144 k-points, spin-polarised, 7 steps): 49 s on 16 vCPUs (Intel Xeon).", "r²SCAN+U single point with band energies, 3 runs (24 atoms, spin-polarised): from 34 s (48 k-points, bands at 14 k-points) to 48 s (144 k-points, bands at 128 k-points) on 16 vCPUs, summing to 2.1 min.", "r²SCAN+U+SOC single point with band energies, 2 runs (24 atoms, 48 k-points): 9.2 min (bands at 14 k-points) and 28 min (with a search for the band edges over many further k-points) on 16 vCPUs (Intel Xeon).", "Together these used 11 vCPU-hours."]}}